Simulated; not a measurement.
{"formula": "V2CrRu", "space_group": "P4/mmm", "property": "magnetic moments under pressure", "method": {"name": "r²SCAN, from cells of slightly less and more volume with the shape and atoms relaxed, at 0 K", "program": "dft", "known_error": "In our tests of r²SCAN on three strongly magnetic metals, the net moment's fall with pressure was within 12% of the measured one in two of them, but three times too small in YFe₂, and in 29 crystals whose d ln m/d ln V was 1 or more, another meta-GGA found no magnetic order in half, and typically differed by a factor of two in the rest."}, "notes": ["The remaining notes are on the crystal's structure and ground state.", "r²SCAN puts the magnetic metals Cr, Fe and Co too low in energy beside many of their compounds, so one that has been made can seem unstable, most of all where that element is among its competing phases.", "r²SCAN can give a metal moments that are too large, or that the real one lacks, and can choose the wrong order."], "structure": {"cell": {"a": 2.95, "c": 5.934}, "sites": [["V", "2g", 0, 0, 0.2414], ["Cr", "1c", 0.5, 0.5, 0], ["Ru", "1d", 0.5, 0.5, 0.5]], "relaxed_in": "r²SCAN", "starting_structure": "a calculated one from the Open Quantum Materials Database"}, "values": {"log_moment_slope_with_log_volume": 9.65, "hydrostatic_bulk_modulus_GPa": 170}, "ground_state": {"method": "r²SCAN", "program": "dft", "energy_above_hull_meV_per_atom": 19, "magnetic_order": "ferrimagnetic"}, "notes_on_the_results": {"notes": ["With 2% less and more volume (steps of 0.02 in ln V), and the shape and atoms relaxed, in the same magnetic order, the pressure changes by +3.61 and −3.21 GPa, which is a bulk modulus of 170 GPa. Each 1% of volume changes a by 0.34% and c by 0.31%.", "The integral of the spin density's size, which is 0.87 μB per atom, changes by −20.71% when squeezed and by +17.87% when stretched, so d ln m/d ln V is 9.65. The net moment changes by −0.021 and +0.024 μB per formula unit."]}, "run_times": {"this_property": ["r²SCAN relaxation in a fixed cell, 5 runs (4 atoms, 3,872 k-points, spin-polarised): from 12 s (1 step) to 19 s (3 steps) on 16 vCPUs (AMD EPYC), summing to 82 s."]}}